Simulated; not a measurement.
{"formula": "Nd(NO3)3·6H2O", "space_group": "P-1", "property": "refractive index and optical absorption", "method": {"name": "r²SCAN+rVV10 by independent particles, moved to HSE06's gap, without excitons, local fields, phonons or spin–orbit coupling", "program": "our DFT code", "known_error": "In our tests on three crystals of molecules or rare-gas atoms the refractive index was 6 to 9% too high, partly because their relaxed cells are denser than the measured ones."}, "notes": ["Local fields, which are strong in a molecule or a molecular ion, would lower the index most along its bonds, and can halve the birefringence. The 4f electrons of Nd are held in the core, so every transition from or to them is missing, and the real crystal can absorb light below these onsets.", "The nitrate ion also absorbs light near 4.1 eV, by an excitation within the ion, which a band gap leaves out (in water at 303 nm: Holliman et al., 2017, Sci. Rep. 7, 11105).", "The onsets rest on HSE06's gap, which is too narrow in such crystals, and leave out excitons, which lower a real edge and so take back much of that error, or reverse it. In our two tests, that gap lay 0.3 and 0.4 eV above the measured edge of absorption.", "Coordinates of k are in the reciprocal axes of the conventional cell.", "The remaining notes are on the crystal's structure and ground state.", "Nd is calculated as trivalent, with its 4f electrons held in the core, so their moment and levels are left out. Its PAW file is pslibrary's, regenerated with an added f projector that was set by agreement with VASP.", "The gap in r²SCAN+rVV10 is usually too narrow, but the 4f levels that are left out, above all Pr's and Tb's, can really lie inside a wide gap, and make the real one narrower still."], "caution": "The crystal's structure or ground state is in some doubt; see the notes after the results.", "structure": {"cell": {"a": 6.556, "b": 8.952, "c": 11.543, "alpha": 69.16, "beta": 88.23, "gamma": 70.55}, "sites": [["N", "2i", 0.0735, 0.1667, 0.1748], ["N", "2i", 0.0653, 0.1635, 0.5059], ["N", "2i", 0.1804, 0.2689, 0.8151], ["H", "2i", 0.2016, 0.5342, 0.4908], ["H", "2i", 0.2196, 0.5302, 0.9843], ["H", "2i", 0.2409, 0.8409, 0.9376], ["H", "2i", 0.4572, 0.8706, 0.2993], ["H", "2i", 0.3016, 0.749, 0.7124], ["H", "2i", 0.3944, 0.3595, 0.527], ["H", "2i", 0.3667, 0.8937, 0.6131], ["H", "2i", 0.382, 0.6792, 0.133], ["H", "2i", 0.3951, 0.6628, 0.2746], ["H", "2i", 0.2748, 0.8329, 0.3814], ["H", "2i", 0.4208, 0.8969, 0.9728], ["H", "2i", 0.4132, 0.3563, 0.0444], ["Nd", "2i", 0.1956, 0.4034, 0.2742], ["O", "2i", 0.0039, 0.0728, 0.5976], ["O", "2i", 0.0311, 0.0739, 0.1302], ["O", "2i", 0.0641, 0.6933, 0.565], ["O", "2i", 0.0732, 0.6966, 0.8239], ["O", "2i", 0.0895, 0.3399, 0.8894], ["O", "2i", 0.1018, 0.3401, 0.7023], ["O", "2i", 0.2606, 0.1336, 0.2216], ["O", "2i", 0.2577, 0.1161, 0.4791], ["O", "2i", 0.2842, 0.4479, 0.4587], ["O", "2i", 0.2993, 0.4472, 0.0629], ["O", "2i", 0.3402, 0.1372, 0.8502], ["O", "2i", 0.3878, 0.6018, 0.2195], ["O", "2i", 0.3846, 0.7968, 0.9836], ["O", "2i", 0.419, 0.7792, 0.3599], ["O", "2i", 0.4237, 0.7781, 0.674]], "relaxed_in": "r²SCAN+rVV10", "starting_structure": "a calculated one from the Materials Project"}, "values": {"refractive_index_at_long_wavelengths": 1.57, "electronic_permittivity": 2.48, "refractive_index_at_589_nm": 1.59, "refractive_index_at_589_nm_by_polarisation": {"at 36° from b": 1.54, "at 7° from c": 1.57, "at 54° from a": 1.66}, "birefringence_at_long_wavelengths": 0.12, "birefringence_at_589_nm": 0.127, "abbe_number": 48, "onset_of_direct_absorption_at_1_per_μm_eV": 5.87, "onset_above_band_gap_eV": 0.51, "onset_of_direct_absorption_at_10_per_μm_eV": 6.51, "direct_absorption_at_589_nm_per_μm": 0, "efficiency_of_an_ideal_solar_cell_0.5_μm_thick_by_direct_absorption_percent": 0.0}, "measured": ["Measured: refractive index 1.499 (at 589 nm, middle principal value).", "Measured: refractive index 1.56 (at 589 nm, greatest principal value).", "Measured: refractive index 1.475 (at 589 nm, least principal value)."], "ground_state": {"method": "r²SCAN+rVV10", "program": "our DFT code", "energy_above_hull_meV_per_atom": 0, "magnetic_order_without_4f_moments": "none"}, "notes_on_the_results": {"notes": ["Every transition is moved up by 1.49 eV, which makes the least direct gap 5.37 eV, as in HSE06. That is also its band gap.", "The transition across r²SCAN+rVV10's least direct gap, at the zone-boundary point k = (0, 0.5, 0), is forbidden or nearly so: its Kane energy 2|p|²/m is under 0.01 eV. The first transition at that point whose mean Kane energy is 1 eV or more lies 1.54 eV higher.", "Direct absorption that is under 1 per μm, but can still matter in a thick piece, begins at the least direct gap of 5.37 eV.", "Some polarisation reaches 1 per μm at 5.77 eV, and at 6.12 eV all of them do, a spread of 0.36 eV. The first polarisation lies at 52° from a and the last at 27° from c, 42° apart. In between, the strongest absorption falls back to 1.2 per μm, at 5.84 eV.", "Up to 12 eV, the mean ε₂, smoothed by 0.1 eV, has peaks of 4.9 at 7.1 eV and 1.3 at 9.1 eV.", "The remaining notes are on the crystal's structure and ground state.", "Learned potentials relaxed some other structures of this formula and put them higher, and DFT didn't calculate them, so one may still be lower."]}, "run_times": {"this_property": ["Our DFT code, HSE06 single point with band energies (62 atoms, 12 k-points, bands at 6 k-points): 9.2 min on 16 vCPUs (Intel Xeon).", "Our DFT code, r²SCAN+rVV10 single point with independent-particle optics (62 atoms, 36 k-points, 18-point k-mesh for the optics, 284 bands, k·p interpolation between the k-points): 83 s on 16 vCPUs (Intel Xeon).", "Our DFT code, r²SCAN+rVV10 single point with independent-particle optics (62 atoms, 36 k-points, 1 k-point for the optics, 103 empty bands): 58 s on 16 vCPUs (Intel Xeon).", "Together these used 3.1 vCPU-hours."]}}